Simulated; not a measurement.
{"formula": "Ba4SiAs4", "space_group": "P-43n", "property": "effective masses", "method": {"name": "r²SCAN+rVV10 without spin–orbit coupling or phonons, as the bare bands' conductivity masses, averaged over each edge's carriers at 300 K", "program": "The DFT code and BoltzTraP2 26.3.1", "known_error": "In our tests against HSE06 with spin–orbit coupling, r²SCAN's mean masses were 8% off for the electrons of 12 semiconductors and 13% off for the holes of nine, which were mostly too light."}, "notes": ["The distance to the next band is the least at one k-point, among the states within 0.1 eV of the edge.", "Coordinates of k are in the reciprocal axes of the conventional cell.", "The remaining notes are on the crystal's structure and ground state.", "The gap in r²SCAN+rVV10 is typically 20 to 30% too narrow, by our tests."], "structure": {"cell": {"a": 13.325}, "sites": [["Ba", "8e", 0.145, 0.145, 0.145], ["Ba", "24i", 0.0949, 0.3551, 0.8678], ["Si", "2a", 0, 0, 0], ["Si", "6c", 0.25, 0.5, 0], ["As", "8e", 0.3961, 0.3961, 0.3961], ["As", "24i", 0.1029, 0.3483, 0.6115]], "relaxed_in": "r²SCAN+rVV10", "starting_structure": "a measured one from the Crystallography Open Database"}, "values": {"electron_mass_mₑ": 1.8, "electron_density_of_states_mass_mₑ": 2.5, "effective_density_of_conduction_states_at_300_K_per_cm3": 1e+20, "conduction_bottom_at": "Γ", "distance_to_the_next_conduction_band_eV": 0.0, "hole_mass_mₑ": 1.6, "hole_density_of_states_mass_mₑ": 6.5, "effective_density_of_valence_states_at_300_K_per_cm3": 4.2e+20, "valence_top_at": "near k = (0.15, 0.15, 0)", "distance_to_the_next_valence_band_eV": 0.0}, "ground_state": {"method": "r²SCAN+rVV10", "program": "dft", "energy_above_hull_meV_per_atom": 0, "magnetic_order": "none"}, "notes_on_the_results": {"notes": ["The valence band comes within 0.02 eV of its top at Γ too."]}, "run_times": {"this_property": ["r²SCAN+rVV10 single point with band energies, 7 runs (72 atoms, 4 k-points): from 20 s (bands at 1 k-point) to 29 min (bands at 320 k-points) on 16 vCPUs (AMD EPYC), summing to 84 min.", "BoltzTraP2, band interpolation and Boltzmann transport (72 atoms, 34 bands, 248 irreducible k-points): 8 s on 4 vCPUs (AMD EPYC).", "Together these used 22 vCPU-hours."]}}